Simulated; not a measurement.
{"formula": "C7H7CeN2O8", "space_group": "P-1", "property": "magnetic ground state among collinear orders", "method": {"name": "r²SCAN+rVV10", "program": "dft", "known_error": "On compounds of Ce, Yb and the actinides in our tests, it told rightly whether a magnet has a net moment or is an antiferromagnet in 29 of 41, and gave moments to 30 of 43 that have no magnetic order."}, "notes": ["The moments are spins alone, and a site's is that within a sphere whose radius is about 0.4 of its atom's shortest bond.", "r²SCAN leaves the 4f electron of trivalent Ce at the Fermi level, which can make an insulator a metal. A partly filled 4f shell has several states in r²SCAN, and a calculation can end in one that is up to 0.1 eV per atom above the lowest.", "Beside the open 4f shell of trivalent Ce, Eu or Yb, the gap in r²SCAN+rVV10 usually opens at the 4f levels, and was 4 to 8 times too narrow in our tests on five oxides.", "The moment on Ce is the spin alone, without the orbital moment, which opposes the spin and is usually larger."], "caution": "Some of these results are doubtful; see the notes after them.", "structure": {"cell": {"a": 7.821, "b": 8.589, "c": 8.662, "alpha": 115.48, "beta": 100.12, "gamma": 97.42}, "sites": [["Ce", "2i", 0.1641, 0.4202, 0.1755], ["C", "2i", 0.0719, 0.9953, 0.0715], ["C", "2i", 0.1096, 0.345, 0.7503], ["C", "2i", 0.2272, 0.221, 0.7462], ["C", "2i", 0.243, 0.0892, 0.5887], ["C", "2i", 0.4185, 0.1305, 0.9023], ["C", "2i", 0.4337, -0.0024, 0.7445], ["C", "2i", 0.4404, 0.5251, 0.5652], ["O", "2i", 0.0089, 0.3251, 0.6116], ["O", "2i", 0.0554, 0.8504, 0.0775], ["O", "2i", 0.0791, 0.7054, 0.7162], ["O", "2i", 0.1135, 0.467, 0.9026], ["O", "2i", 0.1927, 0.1318, 0.1708], ["O", "2i", 0.2832, 0.5268, 0.5019], ["O", "2i", 0.2978, 0.7279, 0.2512], ["O", "2i", 0.4922, 0.4392, 0.2784], ["N", "2i", 0.3121, 0.2395, 0.9037], ["N", "2i", 0.3441, 0.9756, 0.5881], ["H", "2i", 0.0236, 0.7184, 0.6135], ["H", "2i", 0.1608, 0.6315, 0.667], ["H", "2i", 0.1722, 0.0745, 0.4617], ["H", "2i", 0.226, 0.7768, 0.1864], ["H", "2i", 0.3233, 0.8156, 0.3794], ["H", "2i", 0.4931, 0.1509, 0.0299], ["H", "2i", 0.4782, 0.0902, 0.2554]], "relaxed_in": "r²SCAN+rVV10", "starting_structure": "a measured one from the Crystallography Open Database"}, "values": {"magnetic_order": "ferromagnetic", "kind_of_order_is_decided_in_this_method": false, "net_moment_μB_per_formula_unit": 1.0, "magnetisation_T": 0.046, "site_moments_μB": {"Ce": 0.89}, "list_of_orders": [{"order": "spins opposed in none of the Ce–Ce pairs at 4.41 Å, none at 6.28 Å, all at 6.44 Å and all at 6.50 Å", "energy_meV_per_magnetic_atom": -38}, {"order": "spins opposed in all of the Ce–Ce pairs at 4.41 Å, none at 6.28 Å, all at 6.44 Å and none at 6.50 Å", "energy_meV_per_magnetic_atom": -38}, {"order": "spins opposed in none of the Ce–Ce pairs at 4.41 Å, all at 6.28 Å, none at 6.44 Å and all at 6.50 Å", "energy_meV_per_magnetic_atom": -38}, {"order": "spins opposed in all of the Ce–Ce pairs at 4.41 Å, all at 6.28 Å, none at 6.44 Å and none at 6.50 Å", "energy_meV_per_magnetic_atom": -37}, {"order": "parallel spins", "energy_meV_per_magnetic_atom": 0}]}, "ground_state": {"method": "r²SCAN+rVV10", "program": "dft", "energy_above_hull_meV_per_atom": 148}, "notes_on_the_results": {"notes": ["By their coarse meshes of k-points, the list's energies can be several meV off.", "Its volume ends 5% smaller than in the measured structure from which it began. The calculation leaves out thermal and zero-point expansion.", "The magnetic order is undecided, since the lowest states are too close to rank with confidence. One of them has opposed spins and no net moment, and the values are for another.", "No state is clearly lower than this one, of those found from 17 collinear starts. The list's distances and energies, per Ce, are from rougher runs with fewer k-points, on the structure relaxed from parallel spins. With the two compared states relaxed and with the full k-points, the best other state lies 0.3 meV per Ce lower. That is so slight that parallel spins are shown by convention. The list leaves out further states, from −8.0 up.", "The rougher runs and the final ones disagree by far more than their k-points explain, so they probably reached different fillings of the orbitals. So the differences from parallel spins in the list aren't couplings of the spins, and the order is in doubt."]}}